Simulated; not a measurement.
{"fragment": "CCHCCHC", "formula": "C5H2", "covered_by": "O*, 10 in the cell, or 9.8 a nm²", "face": "Ru(0001)", "about": "Part of a network of reactions for the thermal atomic layer deposition of Ru on itself. The slab was cut from the crystal at rev-vdW-DF2's lattice (a = 2.711, c = 4.276 Å), and is 6.4 Å thick, with its lowest 50% of atoms held. In rev-vdW-DF2's tests of this slab with Cl, CO and an adatom, a finer k-mesh than the energies' moved an energy of adsorption by up to 0.01 eV (0.5%), a wider cell (where the site was the same) by 0.01 eV (0.6%), and more held layers by 0.07 eV (3.3%), where the percentages are of those energies' mean size.", "method": "Plane-wave PAW DFT in our DFT code. rev-vdW-DF2 made the structures and vibrations, from starts that learned potentials proposed, and r²SCAN+rVV10, optB88-vdW and RPBE are single points on those structures. optB88-vdW is close kin to rev-vdW-DF2, so their agreement shows little. RPBE has no dispersion, so it binds large fragments too weakly, to the slab and to each other. A star marks what is adsorbed. Energies are electronic, with no zero-point energy unless they say so. PET-MAD ran with D3 dispersion. The slab is Ru64, with its lowest 32 atoms held, in a cell of 1.02 nm² by 22.5 Å, with a dipole correction. Its k-mesh is 2×2 shifted for structures and 3×3 shifted for energies, which are extrapolated from a Gaussian smearing of 0.2 eV. Each energy had a search for lower electronic states. rev-vdW-DF2's also tested for a magnet, and the other methods have spin only where it found one. In a bond or a structure the slab's atoms are marked (s) and the layer's (l), and z is from the slab's highest atom under the layer alone. Atoms count as bonded within 1.22 times the sum of their covalent radii plus 0.1 Å, and hollows of different stacking aren't told apart. Wavenumbers are with the slab held still, so by the reduced mass the stretch of a bond to one of its atoms is too low, by up to about half where that atom is much the lighter. The layer is held still too, so the stretch of a heavy atom's bond to one of its light atoms can be several times too low. The layer's copies are spectators, and whatever the equation names is added to them. Every structure has that same count, which stay whole on the slab but are arranged anew, and its energy is taken against the layer alone, as its own search arranged it, which needn't be the lowest way. What is added can squeeze the spectators into the rest of a small cell, which can cost more than on a wide face at this coverage. Only a metal atom that is added, bare or in a complex, may bond to spectators, and not if one of its ligands is their like. Any other bond to one counts as another species, and so as another step. Whether such a layer would form, or last at a process's temperature, isn't tested here.", "the_layer_alone_in_rev-vdW-DF2": {"copies_by_their_bonds": {"O to 3 Ru": 10}}, "known_errors": ["Against 9 binding energies of H, O and small molecules on Ru, Rh and Ir, derived from measurements, the mean absolute error was 0.33 eV (29% of the mean size) in rev-vdW-DF2, 0.49 (43%) in r²SCAN+rVV10, 0.33 (29%) in optB88-vdW and 0.29 (25%) in RPBE. In rev-vdW-DF2, all of them were too strong. RPBE's error is mostly that of NH₃ and two alkanes, which it binds too weakly or not at all. In rev-vdW-DF2, 7 differences between them of over 0.2 eV (0.61 on average) were 25% off, and 100% had the right sign. So rev-vdW-DF2 missed our pass mark (0.2 eV and 25%, with differences under 50% off and 85% right in sign). Trends between faces are barely tested. No measured case had a halogen, a precursor or a large ligand, or was on Mo or a compound.", "That check is of clean faces. Among spectators only two values were checked, water's binding among O on Ru and CO's barrier to burning among O on Rh (with 0.44 of a layer, against the measured 0.5), and the mean absolute error was 0.18 eV (20% of the mean size) in rev-vdW-DF2, 0.33 (37%) in r²SCAN+rVV10, 0.18 (21%) in optB88-vdW and 0.27 (30%) in RPBE. These are too few for a pass.", "A lower arrangement may exist. A fragment that is no step's reactant has seldom had such a start.", "Of 161 random states and tops on covered faces, a search twice as long from another seed found one lower by over 0.1 eV for 29 (18%), by 1.12 eV at most, and only a higher one for 25. It found one for 1 of the 2 that had none.", "In 14 random cases with no spin in the narrower cells, VASP's r²SCAN+rVV10 gave the saddles' heights over their two ends within 0.008 eV of this program's on average (1.0% of their mean size), and 0.04 eV at worst."], "search": "The learned potential PET-MAD relaxed 56 starts, and then 32 changes to the lowest. Some were set aside, as it broke up (6 starts); it bonded to a spectator (3 starts). Another learned potential relaxed the lowest again. DFT relaxed 3 of the proposed structures.", "reaction": "5 CH4(g) → CCHCCHC* + 9 H2(g)", "its_energy_eV": {"covered": {"rev-vdW-DF2": 6.93, "r²SCAN+rVV10": 7.49, "optB88-vdW": 7.19, "RPBE": 9.0, "range": "2.07 eV, 27% of their mean size (0.56 eV without RPBE)", "signs": "agree"}, "clean": {"rev-vdW-DF2": 4.98, "r²SCAN+rVV10": 5.56, "optB88-vdW": 5.2, "RPBE": 6.76}}, "rise_from_the_clean_face_eV": {"rev-vdW-DF2": 1.95, "r²SCAN+rVV10": 1.93, "optB88-vdW": 1.99, "RPBE": 2.25, "range": "0.32 eV, 16% of their mean size (0.06 eV without RPBE)", "signs": "agree"}, "in_rev-vdW-DF2": {"bonded": "C to 3 Ru (×3); C to 1 Ru (×2)", "bonded_on_the_clean_face": "C to 3 Ru (×3); C to 1 Ru (×2)", "bonds_to_the_slab_Å": {"C1–Ru(s)": [1.99, 2.0, 2.01], "C2–Ru(s)": [2.19], "C4–Ru(s)": [2.17, 2.18, 2.47], "C5–Ru(s)": [2.15], "C7–Ru(s)": [2.0, 2.04, 2.06]}, "own_bonds_Å": {"C1–C2": 1.43, "C2–H3": 1.1, "C2–C4": 1.43, "C4–C5": 1.48, "C5–H6": 1.09, "C5–C7": 1.44}, "bader_charge_e": -0.9, "bader_charges_e": {"C1": -0.39, "C2": -0.03, "H3": 0.12, "C4": -0.22, "C5": -0.08, "H6": 0.1, "C7": -0.41}, "work_function_eV": {"the_layer_alone": 6.38, "with_it": 5.74}, "wavenumbers_cm-1": "286 301 364 442 470 508 547 578 598 640 697 795 854 940 1128 1139 1214 1239 1289 3032 3048", "to_the_nearest_spectators_Å": ["C1–O(l) 2.68", "C1–O(l) 2.76", "C1–O(l) 2.88"], "structure_Å": "C1 0.00 0.00 1.19; C2 1.06 -0.49 2.01; H3 0.91 -1.30 2.74; C4 2.38 -0.13 1.58; C5 3.61 -0.91 1.89; H6 4.37 -0.52 2.57; C7 3.72 -2.16 1.20; Ru(s) -1.47 -0.75 0.07; Ru(s) -0.12 1.61 0.03; Ru(s) 1.26 -0.81 -0.15; Ru(s) 2.59 1.49 0.14; Ru(s) 3.95 -0.73 -0.23; Ru(s) 2.48 -3.13 -0.04; Ru(s) 5.20 -3.06 0.09; O(l) 1.21 2.39 1.27; O(l) -1.38 -2.39 1.20; O(l) -1.54 2.44 1.21"}, "run_times": ["a search for a fragment's layers with the learned potential PET-MAD (82 atoms): 707 s on 16 vCPUs (AMD EPYC).", "anneals by molecular dynamics, and relaxations with a learned potential, and not DFT (74 atoms): 107 s on one shared H100.", "relaxations with a learned potential, and not DFT, 2 runs (74 to 81 atoms): 1 to 2 s each on one shared H100.", "rev-vdW-DF2 relaxation of a slab in our DFT code, 8 runs (74 to 81 atoms): 36 to 228 s each on 16 vCPUs (AMD EPYC, Intel Xeon).", "rev-vdW-DF2 single point on a slab in our DFT code, with a search for lower electronic states, 3 runs (74 to 81 atoms): 18 to 237 s each on 16 vCPUs (AMD EPYC).", "a search for a fragment's poses with the learned potential PET-MAD (71 atoms): 166 s on 16 vCPUs (AMD EPYC).", "a search for a fragment's poses among spectators with the learned potential PET-MAD (81 atoms): 257 s on 16 vCPUs (AMD EPYC).", "r²SCAN+rVV10 single point on a slab in our DFT code, with a search for lower electronic states, 2 runs (74 to 81 atoms): 125 to 1,098 s each on 16 vCPUs (AMD EPYC, Intel Xeon).", "optB88-vdW single point on a slab in our DFT code, with a search for lower electronic states, 2 runs (74 to 81 atoms): 40 to 71 s each on 16 vCPUs (AMD EPYC, Intel Xeon).", "RPBE single point on a slab in our DFT code, with a search for lower electronic states, 2 runs (74 to 81 atoms): 33 to 41 s each on 16 vCPUs (AMD EPYC).", "rev-vdW-DF2 force constants of an adsorbate by finite differences in our DFT code, 2 runs (81 atoms): 422 to 456 s each on 16 vCPUs (Intel Xeon)."]}